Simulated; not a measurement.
{"formula": "LiCrSi2O6", "space_group": "P2_1/c", "property": "band gap", "method": {"name": "HSE06, without phonons or spin–orbit coupling", "program": "dft", "known_error": "In our tests on 44 magnetic insulators of 3d metals, HSE06 missed the measured gap, mostly an edge of absorption, by 0.7 eV on average, and was usually too wide."}, "notes": ["Excitations within a partly filled d shell can absorb light far below this gap.", "Coordinates of k are in the reciprocal axes of the conventional cell.", "The remaining notes are on the crystal's structure and ground state.", "r²SCAN+U can choose the wrong magnetic order, or give one to a crystal that really has none."], "structure": {"cell": {"a": 9.194, "b": 8.604, "c": 5.235, "beta": 102.49}, "sites": [["Li", "4e", 0.2497, 0.008, 0.0176], ["Cr", "4e", 0.2502, 0.6574, 0.0193], ["Si", "4e", 0.05, 0.159, 0.2723], ["Si", "4e", 0.4484, 0.1598, 0.6954], ["O", "4e", 0.1099, 0.2298, 0.0246], ["O", "4e", 0.1177, 0.5119, 0.8083], ["O", "4e", 0.133, 0.6663, 0.2991], ["O", "4e", 0.368, 0.6651, 0.7376], ["O", "4e", 0.3741, 0.5039, 0.2342], ["O", "4e", 0.394, 0.217, 0.3931]], "relaxed_in": "r²SCAN+U (U = 1 eV on Cr)", "starting_structure": "a calculated one from the Materials Project"}, "values": {"band_gap_eV": 5.31, "gap_type": "direct", "valence_top_at": "zone-boundary point k = (0.5, 0, −0.5)", "conduction_bottom_at": "zone-boundary point k = (0.5, 0, −0.5)", "least_direct_gap_eV": 5.31, "sizes_of_the_largest_moments_within_atomic_spheres_μB": {"Cr": 2.41}}, "measured": ["Measured: ordered moment 2.06 μB (monoclinic pyroxene, low-temperature, powder, for Cr, neutron diffraction)."], "ground_state": {"method": "r²SCAN+U", "program": "dft", "energy_above_hull_meV_per_atom": 0, "band_gap_eV": 3.71, "magnetic_order": "antiferromagnetic"}, "notes_on_the_results": {"notes": ["The valence bands are as high at Γ, to within 0.01 eV.", "The conduction bands are as low at a point near k = (0.44, 0, −0.41), to within 0.01 eV."]}, "run_times": {"this_property": ["HSE06 single point with band energies (40 atoms, 16 k-points, bands at 7 k-points, spin-polarised): 1.9 min on 16 vCPUs (AMD EPYC)."]}}